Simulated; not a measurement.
{"formula": "CaEuPb2", "space_group": "P4/mmm", "property": "optical response and colour of a metal", "method": {"name": "r²SCAN", "program": "dft", "known_error": "In our tests on 21 metals, its reflectance near 633 nm missed the measured one by 4 percentage points in the median, but by 19 to 28 in copper, TiN and AuAl₂, and in an earlier test by 38 in VN."}, "notes": ["The spectrum is that of independent particles, without local fields or spin–orbit coupling. The free electrons' damping isn't calculated, but taken as 0.1 eV. The transitions between bands are smeared by 0.1 eV, and their lifetimes, which would smooth peaks and dips, are left out.", "A reflectance is a flat surface's at normal incidence, and the colour is that of its mirror reflection in daylight. They and ε are means over polarisations. The film is free-standing and has that mean ε, and the sunlight is AM1.5G. The sphere is far smaller than the wavelength, and a value for a range is a mean over photon energy.", "These are the figures of the magnetic order that is given, and can change much with that order. The plasma energy and colour can be far off if the moments are false. r²SCAN misplaces the f levels of Eu, so the transitions from or to them are unreliable.", "The lowest plasmon is taken as the first energy at which ε₁ rises through zero with an ε₂ under 2, or under 5 if that zero is sharp. The strongest peak of energy loss can lie far higher. Over 8 eV ε₁ often grazes zero, so the plasmon can be many eV wide, and another zero could have counted. Its energy hasn't been tested against measurement.", "The remaining notes are on the crystal's structure and ground state.", "r²SCAN puts Eu's filled 4f levels too high, which narrows the gap of a compound of divalent Eu or closes it, and its volume can be 5% too small.", "r²SCAN can choose the wrong magnetic order in a metal."], "structure": {"cell": {"a": 5.128, "c": 4.619}, "sites": [["Ca", "1a", 0, 0, 0], ["Eu", "1c", 0.5, 0.5, 0], ["Pb", "2e", 0, 0.5, 0.5]], "relaxed_in": "r²SCAN", "starting_structure": "a calculated one from the Alexandria database"}, "values": {"unscreened_plasma_energy_of_free_electrons_eV": 4.51, "least_unscreened_plasma_energy_over_polarisations_eV": 1.94, "polarisation_of_plasmon_and_onset": "across c", "lowest_plasmon_eV": 11.31, "interband_onset_eV": null, "reflectance_percent": {"450 nm": 45, "550 nm": 54, "633 nm": 62, "650 nm": 63}, "permittivity_at_633_nm": {"ε1": -5.8, "ε2": 10}, "interband_ε2": {"0.5 eV": 68, "0.75 eV": 54, "1 eV": 28, "1.25 eV": 18, "1.5 eV": 16, "2 eV": 9.7, "3 eV": 9.7, "5 eV": 7.0}, "plasmonic_quality_−ε1/ε2_at_633_nm": 0.58, "colour_CIELAB": {"L*": 78, "a*": 5, "b*": 10, "C*": 11}, "sunlight_absorbed_by_an_opaque_piece_percent": 37, "daylight_through_a_10_nm_film_percent": 43, "width_of_hyperbolic_range_eV": 0.0, "absorption_of_a_small_sphere_in_water_um2_per_um3": {"400 to 700 nm": 25, "700 to 1350 nm": 4.8}, "mean_interband_ε2_from_800_to_2500_nm": 35}, "ground_state": {"method": "r²SCAN", "program": "dft", "energy_above_hull_meV_per_atom": 2, "magnetic_order": "antiferromagnetic"}, "notes_on_the_results": {"notes": ["The free electrons' plasma energy is 4.51 eV (5.4 across c and 1.9 along c). The plasmon is given for light polarised across c, where the crystal conducts best. With the transitions between bands, the lowest plasmon lies at 11.31 eV, where that polarisation's ε₁ rises through zero and ε₂, with the free electrons' part, is 0.67.", "Up to 8 eV, the mean ε₂ of the transitions between bands has a local peak of 10 at 3.3 eV. For light polarised across c, the ε₂ of the transitions between bands is already over 1 at 0.3 eV, the lowest energy that is looked at, so no onset is given. A clear window, in which it stays under 1 just above the plasmon, is looked for only where the plasmon lies under 5 eV.", "At 633 nm, by axis, ε is −10 + 8.3i across c and 3.4 + 14i along c. Depending on the polarisation, it reflects 71% across c and 44% along c, a contrast of 28 points by the unrounded values.", "The absorption of a small sphere of it in water has no strong, clear peak between 0.5 and 5 eV, but rises to 79 μm² per μm³ by 5 eV. The sphere's plasmon needs ε₁ near −3.5 and a small ε₂.", "From 0.82 eV to 3.47 eV, ε₁ is negative for one polarisation and positive for another, and that is the widest of several such stretches. But to count as hyperbolic it has to be larger in size than ε₂ in both, and no such range is 0.05 eV wide. Within that stretch it comes nearest at 2.68 eV, where ε is −3.0 + 8.4i across c and 4.7 + 11i along c."]}, "run_times": {"this_property": ["r²SCAN single point with independent-particle optics (8 atoms, 384 k-points, 192-point k-mesh for the optics, 158 bands, k·p interpolation between the k-points, spin-polarised): 3.6 min on 4 vCPUs (Intel Xeon)."]}}